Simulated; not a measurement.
{"formula": "C4H10N4Si", "space_group": "P2_1", "property": "electric field gradients and quadrupole couplings", "method": {"name": "r²SCAN+rVV10", "program": "dft", "known_error": "In our tests on 74 crystals, 83 quadrupole couplings of various elements lay typically 10% from the measured ones, and within 25% four times in five, though small ones can be far off."}, "notes": ["The gradients are for atoms at rest. Vzz is the tensor's principal value of largest size. A coupling is the size of eQVzz/h, for the isotope's tabulated quadrupole moment Q (Stone, IAEA, INDC(NDS)-0833, 2021). A site's number counts its element's sites in the structure's order.", "Our tests had no ²H, and no ¹⁴N in a molecule. Where water or a CH₃, NH₃ or NH₄ group turns, a measured coupling is an average, and can be far smaller.", "The remaining notes are on the crystal's structure and ground state.", "In a crystal of molecules, the gap in r²SCAN+rVV10 was typically 35 to 45% narrower than by G₀W₀ in our tests."], "structure": {"cell": {"a": 5.889, "b": 10.389, "c": 6.333, "beta": 104.61}, "sites": [["Si", "2a", 0.0648, -0.0021, 0.1986], ["C", "2a", 0.0807, 0.3439, 0.7688], ["C", "2a", 0.1077, 0.644, 0.7802], ["C", "2a", 0.2065, -0.0009, 0.9688], ["C", "2a", 0.4523, 0.915, 0.5547], ["N", "2a", 0.3146, 0.0064, 0.4387], ["N", "2a", 0.3709, 0.4687, 0.3024], ["N", "2a", 0.4023, 0.5969, 0.3329], ["N", "2a", 0.4117, 0.1207, 0.5135], ["H", "2a", -0.0016, 0.2306, 0.2225], ["H", "2a", 0.036, 0.7618, 0.2327], ["H", "2a", 0.141, 0.3414, 0.6193], ["H", "2a", 0.0736, -0.0058, 0.8138], ["H", "2a", 0.1683, 0.6419, 0.6308], ["H", "2a", 0.2331, 0.3321, 0.9075], ["H", "2a", 0.2595, 0.6499, 0.9207], ["H", "2a", 0.323, 0.9162, 0.9796], ["H", "2a", 0.3105, 0.0862, -0.0298], ["H", "2a", 0.4236, 0.813, 0.5319]], "relaxed_in": "r²SCAN+rVV10", "starting_structure": "a measured one from the Crystallography Open Database"}, "values": {"sites": {"Si": {"Vzz_1e21_V_per_m2": 8.72, "asymmetry": 0.02}, "C1": {"Vzz_1e21_V_per_m2": -0.75, "asymmetry": 0.12}, "C2": {"Vzz_1e21_V_per_m2": -0.75, "asymmetry": 0.16}, "C3": {"Vzz_1e21_V_per_m2": -0.83, "asymmetry": 0.32}, "C4": {"Vzz_1e21_V_per_m2": -2.62, "asymmetry": 0.54}, "N1": {"Vzz_1e21_V_per_m2": 5.18, "asymmetry": 0.11, "Vzz_axis": "at 53° to its shortest bond (to C)", "isotope": "14N", "quadrupole_coupling_size_MHz": 2.56, "highest_NQR_line_MHz": 1.99}, "N2": {"Vzz_1e21_V_per_m2": -9.15, "asymmetry": 0.34, "Vzz_axis": "at 40° to its shortest bond (to C)", "isotope": "14N", "quadrupole_coupling_size_MHz": 4.52, "highest_NQR_line_MHz": 3.78}, "N3": {"Vzz_1e21_V_per_m2": -9.48, "asymmetry": 0.36, "Vzz_axis": "at 54° to its shortest bond (to N)", "isotope": "14N", "quadrupole_coupling_size_MHz": 4.69, "highest_NQR_line_MHz": 3.93}, "N4": {"Vzz_1e21_V_per_m2": -9.13, "asymmetry": 0.61, "Vzz_axis": "at 46° to its shortest bond (to N)", "isotope": "14N", "quadrupole_coupling_size_MHz": 4.51, "highest_NQR_line_MHz": 4.07}, "H1": {"Vzz_1e21_V_per_m2": 2.83, "asymmetry": 0.02, "isotope": "2H", "quadrupole_coupling_size_MHz": 0.196, "highest_NQR_line_MHz": 0.148}, "H2": {"Vzz_1e21_V_per_m2": 2.76, "asymmetry": 0.03, "isotope": "2H", "quadrupole_coupling_size_MHz": 0.191, "highest_NQR_line_MHz": 0.145}, "H3": {"Vzz_1e21_V_per_m2": 2.84, "asymmetry": 0.03, "isotope": "2H", "quadrupole_coupling_size_MHz": 0.196, "highest_NQR_line_MHz": 0.149}, "H4": {"Vzz_1e21_V_per_m2": 2.83, "asymmetry": 0.03, "isotope": "2H", "quadrupole_coupling_size_MHz": 0.196, "highest_NQR_line_MHz": 0.148}, "H5": {"Vzz_1e21_V_per_m2": 2.84, "asymmetry": 0.02, "isotope": "2H", "quadrupole_coupling_size_MHz": 0.196, "highest_NQR_line_MHz": 0.148}, "H6": {"Vzz_1e21_V_per_m2": 2.84, "asymmetry": 0.03, "isotope": "2H", "quadrupole_coupling_size_MHz": 0.196, "highest_NQR_line_MHz": 0.149}, "H7": {"Vzz_1e21_V_per_m2": 2.82, "asymmetry": 0.02, "isotope": "2H", "quadrupole_coupling_size_MHz": 0.195, "highest_NQR_line_MHz": 0.147}, "H8": {"Vzz_1e21_V_per_m2": 2.86, "asymmetry": 0.02, "isotope": "2H", "quadrupole_coupling_size_MHz": 0.198, "highest_NQR_line_MHz": 0.149}, "H9": {"Vzz_1e21_V_per_m2": 2.87, "asymmetry": 0.02, "isotope": "2H", "quadrupole_coupling_size_MHz": 0.198, "highest_NQR_line_MHz": 0.15}, "H10": {"Vzz_1e21_V_per_m2": 2.84, "asymmetry": 0.07, "isotope": "2H", "quadrupole_coupling_size_MHz": 0.196, "highest_NQR_line_MHz": 0.15}}}, "ground_state": {"method": "r²SCAN+rVV10", "program": "dft", "energy_above_hull_meV_per_atom": 299, "magnetic_order": "none"}, "notes_on_the_results": {"notes": ["By Löwdin's projections, N2's p orbital along the axis of Vzz holds 1.55 electrons, and the two across it 1.11 each on average; N3's p orbital along the axis of Vzz holds 1.49 electrons, and the two across it 1.06 each on average; N4's p orbital along the axis of Vzz holds 1.47 electrons, and the two across it 1.06 each on average. These counts move charge from anions to cations, so they compare only between sites with like neighbours, and to about 0.03 electron. In our tests such counts followed large changes of a gradient, but not always those of about 10%.", "The remaining notes are on the crystal's structure and ground state.", "Its volume ends 6% smaller than in the measured structure from which it began. The calculation leaves out thermal and zero-point expansion."]}, "run_times": {"this_property": ["r²SCAN+rVV10 single point with electric field gradients (38 atoms, 100 k-points): 15 s on 16 vCPUs (AMD EPYC).", "r²SCAN+rVV10 single point (38 atoms, 100 k-points): 35 s on 16 vCPUs (Intel Xeon).", "Together these used 13 vCPU-minutes."]}}